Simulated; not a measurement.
{"formula": "CuSO4", "space_group": "Pnma", "property": "relaxed structure and ground state", "method": {"name": "PBE", "program": "VASP 6.6.1", "in_general": "The crystal is relaxed with density functional theory in VASP, a plane-wave PAW code, using PBE, a GGA functional, with spin. DFT starts from a learned potential's guess (PET-MAD or PET-OMat) where that lies near the starting structure, and from the starting structure too where the guess goes far. A few collinear magnetic orders are tried wherever a moment survives, and the relaxation keeps the starting symmetry unless such an order lowers it. All this is at 0 K, for perfectly ordered crystals, without zero-point energy, spin–orbit coupling, a Hubbard U or long-range dispersion forces. VASP gives the energies, forces and stresses, and our own optimiser moves the atoms and the cell, with the stress corrected for the finite cutoff."}, "values": {"volume_Å3_per_atom": 12.16, "density_g_per_cm3": 3.63, "formation_energy_eV_per_atom": -1.026, "band_gap_eV": 0.5, "least_direct_gap_eV": 0.61, "magnetic_order": "antiferromagnetic", "net_spin_moment_μB_per_formula_unit": 0.0, "largest_atomic_spin_moment_μB": 0.58}, "structure": {"cell": {"a": 8.438, "b": 6.834, "c": 5.061}, "sites": [["Cu", "4a", 0, 0, 0], ["S", "4c", 0.1851, 0.25, 0.4324], ["O", "4c", 0.1253, 0.25, 0.7029], ["O", "4c", 0.3697, 0.25, 0.4314], ["O", "8d", 0.1405, 0.0677, 0.2895]], "relaxed_in": "PBE", "starting_structure": "a measured one from the Crystallography Open Database", "before_relaxation": {"space_group": "Pnma", "cell": {"a": 8.409, "b": 6.709, "c": 4.833}, "sites": [["Cu", "4a", 0, 0, 0], ["S", "4c", 0.1836, 0.25, 0.4498], ["O", "4c", 0.1293, 0.25, 0.7353], ["O", "4c", 0.3646, 0.25, 0.4385], ["O", "8d", 0.1328, 0.0674, 0.3083]]}}, "measured": ["Measured at an unlisted temperature: a = 8.409 Å, b = 6.709 Å and c = 4.833 Å (Wildner and Giester, Mineralogy and Petrology, 1988; COD 9009830). The relaxed volume is 7.0% larger. In the measured cell, the relaxed fractional coordinates put every atom within 0.16 Å of its measured place."], "notes_on_the_results": {"notes": ["Relaxed CuSO₄: space group Pnma, 24 atoms in the primitive cell, 12.16 Å³ per atom, 3.63 g/cm³", "Neighbours: Cu has 6 O (2 at 1.94, 2 at 2.06 and 2 at 2.51 Å) [CuO₆ octahedron, uneven bonds, angles 76 to 104°]. S has 4 O (1 at 1.46, 2 at 1.49 and 1 at 1.56 Å). O1 has 1 S at 1.46 Å and 2 Cu at 2.51 Å. O2 has 1 S at 1.56 Å and 2 Cu at 2.06 Å. O3 has 1 S at 1.49 Å and 1 Cu at 1.94 Å (S–O–Cu 136°). The shortest Cu–Cu distance is 3.42 Å.", "Formation energy: −1.026 eV per atom, from fcc Cu (space group Fm-3m), orthorhombic S₈ (space group Fddd) and O₂ molecules.", "Magnetism: antiferromagnetic, with no net moment. Spins are opposed in all of the Cu–Cu pairs at 3.42 Å and in none at 4.92 Å. The spins form alternating (010) layers, 3.4 Å apart. The moments within atomic spheres, whose radii are about 0.4 of each atom's shortest bond and so grow with it, are Cu ±0.58 μB.", "This is the lowest state found from 13 collinear starts. On the structure relaxed from parallel spins, rougher runs with fewer k-points give the states these energies in meV per Cu, by the share of Cu–Cu pairs that are opposed: this order (all at 3.39 Å, none at 4.93 Å and none at 5.00 Å), −34; all at 3.39 Å, half at 4.93 Å and all at 5.00 Å, −32; all at 3.39 Å, half at 4.93 Å and none at 5.00 Å, −29; half at 3.39 Å, half at 4.93 Å and all at 5.00 Å, −25; parallel, 0. With each relaxed and with the full k-points, this state lies 39 meV per Cu below parallel spins. The list leaves out further states, from −24 up. In the list, the state at 0 is a metal.", "Band gap (PBE): 0.50 eV, indirect, from Γ to the zone-boundary point k = (0, 0.5, 0). The least direct gap is 0.61 eV, at a point near k = (0.23, 0.23, 0.02). Here k is in the reciprocal axes of the conventional cell."]}, "run_times": {"this_calculation": ["VASP, PBE single point, 20 runs: from 48 s (24 atoms, 24 k-points, spin-polarised, light settings) to 8.9 min (48 atoms, 3×3×3 k-mesh, spin-polarised, light settings) on 32 vCPUs, summing to 59 min.", "The learned potential PET-OMat, finite-difference Hessian to precondition DFT's relaxation, 2 runs (24 atoms): 8 to 14 s each on 4 vCPUs (AMD EPYC).", "VASP, PBE relaxation, 2 runs (24 atoms, spin-polarised): 5.2 min (36 k-points, 4 steps) and 5.7 min (72 k-points, 5 steps) on 32 vCPUs (AMD EPYC).", "VASP, PBE single point with band energies (24 atoms, 72 k-points, bands at 204 k-points, spin-polarised): 8.8 min on 32 vCPUs (Intel Xeon).", "Together these used 42 vCPU-hours."]}}